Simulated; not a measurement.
{"formula": "BiCuSF2", "space_group": "Cmcm", "property": "surface energy and band edges", "of": {"face": "(1 0 0)", "termination": "BiCuSF2, with BiCuSF2 at 1.93 Å beneath it as cut"}, "method": {"name": "r²SCAN on a slab, with HSE06 for the band edges that are marked so", "program": "dft", "known_error": "In our tests on ten faces, ionisation energies were on average 0.4 eV off in HSE06 and 0.8 in r²SCAN, and up to 1.1 and 1.7 too low (MgO), and seven faces' affinities 0.3 and 0.4 eV off on average, and up to 0.9 and 1.2; the surface energy is untested."}, "notes": ["The band edges are the crystal's own, and leave out the face's states in the gap.", "The cut breaks 8.7 Bi–F (2.55 Å) and 4.4 Bi–S (2.73 Å) bonds per nm², for the two new faces together.", "The slab is bare and stoichiometric. A learned potential (PET-OMat) chose its cut and starting positions, from which r²SCAN relaxed it, with its middle held. A reconstruction may have been missed.", "The remaining notes are on the crystal's structure and ground state.", "r²SCAN puts Cu's and Ag's filled d levels too high, so such a compound's gap is typically 1 to 2 eV too narrow, and can close.", "With spin–orbit coupling a gap in r²SCAN is usually too narrow, so it needn't be nearer the real one than the gap without."], "caution": "Some of these results are doubtful; see the notes after them.", "structure": {"cell": {"a": 3.864, "b": 12.629, "c": 7.251}, "sites": [["Bi", "4c", 0, 0.2607, 0.25], ["Cu", "4a", 0, 0, 0], ["S", "4c", 0, 0.913, 0.25], ["F", "8f", 0, 0.3142, 0.5604]], "relaxed_in": "r²SCAN", "starting_structure": "a calculated one from the Open Quantum Materials Database", "slab": {"atoms": 90, "thickness_A": 17.4, "surface_cell": {"a": 7.25, "b": 12.63, "gamma": 90.0}}}, "values": {"surface_energy_J_per_m2": 0.39, "ionisation_energy_eV": 5.71, "electron_affinity_eV": 3.81, "ionisation_energy_hse06_eV": 6.36, "electron_affinity_hse06_eV": 3.54, "gap_at_face_eV": 1.6, "filled_surface_states_above_valence_top_eV": 0.31, "tensile_surface_stress_averaged_over_directions_N_per_m": 0.2, "outer_atoms_move_out_from_slab_middle_A": {"Cu": -0.18, "S": 0.15, "Bi": -0.27, "F": -0.09}}, "ground_state": {"method": "r²SCAN", "program": "dft", "energy_above_hull_meV_per_atom": 72, "magnetic_order": "none"}, "notes_on_the_results": {"notes": ["The surface stress isn't converged with thickness: a thinner slab gives 0.5 N/m.", "The values leave out spin–orbit coupling, which takes the crystal's gap from 1.91 to 1.58 eV, and can move both band edges."]}, "run_times": {"this_property": ["The learned potential PET-OMat, first guess at the structure, which DFT may not use (10 atoms): 7 s on 4 vCPUs (AMD EPYC).", "The learned potential PET-OMat, screening and relaxations of candidate slabs, 3 runs (at most 128 atoms): from 50 s (1 face) to 9.7 min (13 faces) on 16 vCPUs, summing to 13 min.", "r²SCAN relaxation in a fixed cell, 6 runs (cell with vacuum): from 30 s (40 atoms, 9 k-points, 8 steps) to 2.1 min (90 atoms, 6 k-points, 10 steps) on 16 vCPUs (Intel Xeon), summing to 6.0 min.", "r²SCAN single point, 6 runs (cell with vacuum): from 16 s (40 atoms, 9 k-points) to 70 s (90 atoms, 6 k-points) on 16 vCPUs (Intel Xeon), summing to 3.0 min.", "r²SCAN single point, 6 runs: from 9 s (10 atoms, 81 k-points) to 80 s (60 atoms, 2 k-points, cell with vacuum) on 4 vCPUs (Intel Xeon), summing to 4.3 min.", "r²SCAN single point with band energies, 3 runs (cell with vacuum): from 61 s (60 atoms, 9 k-points, bands at 16 k-points) to 92 s (90 atoms, 6 k-points, bands at 14 k-points) on 16 vCPUs (Intel Xeon), summing to 3.7 min.", "r²SCAN single point with band energies (10 atoms, 48 k-points, bands at 1 k-point): 9 s on 4 vCPUs (Intel Xeon).", "HSE06 single point with band energies (10 atoms, 48 k-points, bands at 1 k-point): 13 s on 16 vCPUs (AMD EPYC).", "HSE06 single point, 3 runs (cell with vacuum): from 84 s to 2.1 min (both of those: 40 atoms, 4 k-points) on 16 vCPUs (Intel Xeon), summing to 5.5 min.", "Together these used 8.7 vCPU-hours.", "These runs were for 3 cuts of its faces together."]}}